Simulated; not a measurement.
{"material": "amorphous SiO₂/largely crystalline HfO₂ with an oxide layer of 50% Ga and 50% Mo", "family": "dipole layers between amorphous silica and largely crystalline hafnia", "design": {"dopant": "Ga", "codopant": "Mo", "share": 50}, "added_cations_1e14_per_cm2": {"Ga": 3.63, "Mo": 3.63}, "method": "Learned potentials made this structure. NEP89 quenched the two films, and PET-MAD relaxed them, and then, with every mass set to 25 u, melted the middle of the stack at 5000 K, held it at 3200 K for 4.5 ps, cooled it to 1400 K in 9 ps and then to 100 K, and relaxed it. r²SCAN at 500 eV (PAW, Γ point, dipole correction) then relaxed it for up to 12 steps, towards 0.12 eV/Å. Atoms tagged 0 stayed where the potentials put them, and those tagged 2 moved as one body. The undoped stacks' and crystalline oxides' values were calculated beforehand in the DFT code, with the same PAW files. A threshold shift is the vacuum step of a blank, which is the same stack with a layer of HfO₂, less this stack's.", "check_against_measurements": "This method missed its check: for six elements, differences between mean shifts were 0.32 V off, where 0.25 was allowed and predicting no change gives 0.44. That supports a large change's direction, and not its size. The other quantities are unchecked. No measured shift was compared for Ga. No measured shift was compared for Mo.", "limits": "There is no silicon channel, gate metal or fixed charge, and the layer was put at the interface by hand. The potentials have no explicit long-range electrostatics. PET-MAD's energies favour large dipoles more than r²SCAN's do, so it probably exaggerates differences between layers. The slab's free faces can set its gap. The melt's height is fixed by an assumed volume for each oxide, which the added thickness mostly repeats.", "note": "This is one small glass. Its step scatters from glass to glass by 0.6 to 1.2 V, depending on the layer, so only the mean of many is a prediction. A state's shares are as the DFT code divides it among the atoms, and another division would give other shares.", "zero_of_the_shifts": "The blank only adds HfO₂ to HfO₂, which should shift nothing, yet its vacuum step lies 0.26 ± 0.05 V from that of the stack with no layer, for an unknown cause. So the zero of these shifts is unsure by about that much, and those from the blank were mostly more negative than the measured ones.", "threshold_shift_of_all_cells_V": {"mean": -0.004, "standard_error": 0.075, "cells": 128, "mean_from_the_stack_with_no_layer": 0.261}, "r2SCAN": {"vacuum_step_hafnia_less_silica_eV": -1.878, "slab_gap_eV": 2.619, "highest_filled_state_shares": {"Si": 0.0, "O": 0.95, "Hf": 0.05, "Mo": 0.0, "Ga": 0.0}, "lowest_empty_state_shares": {"Si": 0.01, "O": 0.4, "Hf": 0.01, "Mo": 0.57, "Ga": 0.01}, "threshold_shift_V": -0.214, "largest_force_left_eV_per_angstrom": 0.082, "dopants": {"Ga": {"effective_coordination_number": 4.01, "oxygen_bond_angstrom": 1.847, "share_of_its_oxygens_on_Si": 0.21, "share_of_its_oxygens_on_Hf": 0.36}, "Mo": {"effective_coordination_number": 4.09, "oxygen_bond_angstrom": 1.798, "share_of_its_oxygens_on_Si": 0.06, "share_of_its_oxygens_on_Hf": 0.44}}, "Si_O_Si_bridges": 47, "oxygens_on_one_Si": 3, "O_O_bonds": 0}, "structure_from_the_learned_potentials": {"cell_angstrom": [10.5, 10.5, 30.0], "elements": "Si O Si Si Si O O O O Si O O Si O O O O O Si O O Si O O Si Si O Si O Si O O O O Si O O Si O Si O O O Si Si O Si Si Si O Si O O O Si O O O O O O O O Si O O O O O Si O O O Hf Hf Hf Hf Hf Hf O Hf O Hf O O O O O Hf Hf O O O O Hf O O O Hf O O O O O Hf O O O O Hf Hf Hf Hf O O O O O O O O Hf O Hf O O O Hf O O O O Hf O O O O Hf O Hf O O Hf O O O O Mo O O O Ga Ga Mo O O Mo O O O O O O O O O Ga Mo O Ga", "tags": "11110110001110111110001100100110001001000111100100111100011001000011011112122121111121212221122221111212121121221211221111211221112211222222122211111111111111111111111111", "positions_angstrom": [[0.028, 7.555, 13.47], [9.071, 10.074, 11.892], [8.81, 8.568, 11.46], [2.314, 7.33, 9.637], [8.864, 7.868, 6.489], [10.24, 1.905, 11.833], [1.674, 6.162, 10.58], [5.533, 2.681, 6.826], [7.373, 4.471, 6.186], [2.384, 2.802, 9.042], [3.476, 9.661, 12.881], [9.28, 3.934, 10.479], [4.975, 4.967, 11.948], [10.433, 10.126, 8.717], [4.773, 10.136, 10.638], [8.669, 1.201, 9.881], [9.687, 7.851, 10.25], [3.276, 1.717, 9.848], [8.262, 7.4, 9.519], [9.747, 3.645, 5.538], [7.304, 3.575, 8.631], [9.928, 2.061, 5.918], [5.61, 6.155, 12.842], [0.978, 8.767, 12.89], [4.35, 5.27, 8.946], [6.373, 3.944, 7.337], [2.487, 8.602, 10.645], [0.784, 9.171, 7.705], [3.167, 4.187, 8.827], [1.875, 5.524, 12.089], [1.031, 4.123, 12.032], [6.188, 0.344, 5.808], [8.029, 0.079, 7.653], [1.421, 7.861, 8.391], [0.147, 3.264, 11.056], [2.064, 2.247, 7.579], [4.922, 0.519, 8.16], [6.103, 2.18, 11.913], [10.311, 8.581, 6.568], [8.949, 4.845, 6.319], [3.718, 6.763, 9.026], [7.266, 3.596, 18.709], [9.051, 7.661, 12.796], [8.522, 4.493, 9.186], [4.702, 0.953, 9.705], [1.906, 10.106, 7.022], [2.13, 1.106, 6.445], [8.889, 1.117, 11.479], [5.07, 1.144, 6.66], [5.334, 5.141, 7.678], [4.912, 10.145, 12.263], [6.139, 9.246, 12.756], [5.804, 1.984, 10.318], [7.857, 5.871, 9.689], [7.746, 10.481, 6.047], [3.649, 1.097, 5.862], [9.071, 6.394, 5.814], [5.152, 5.093, 10.344], [5.801, 3.662, 12.412], [9.815, 1.931, 7.547], [0.899, 1.515, 5.447], [5.14, 1.172, 12.736], [9.45, 4.824, 7.876], [9.256, 0.728, 8.486], [8.181, 7.773, 7.974], [7.981, 8.925, 5.608], [3.381, 4.799, 12.284], [7.638, 1.786, 12.221], [8.751, 1.072, 5.33], [2.465, 8.581, 12.256], [7.409, 8.276, 10.63], [0.964, 2.93, 9.723], [9.084, 9.07, 20.409], [7.024, 9.131, 24.241], [3.423, 10.36, 20.39], [8.774, 6.547, 23.142], [5.271, 1.296, 23.139], [3.605, 4.747, 20.481], [5.271, 6.545, 23.143], [8.852, 10.499, 15.814], [5.279, 7.224, 18.969], [0.968, 10.447, 15.783], [8.792, 2.266, 19.244], [5.923, 8.254, 17.334], [1.77, 10.426, 24.61], [8.721, 6.25, 21.047], [0.026, 5.139, 22.662], [3.402, 6.194, 19.013], [0.023, 9.134, 24.241], [1.771, 6.546, 23.146], [0.019, 10.388, 22.657], [1.803, 1.159, 20.961], [1.793, 3.805, 20.706], [3.52, 10.383, 22.655], [0.022, 3.882, 24.243], [7.023, 2.408, 22.851], [1.77, 2.732, 24.667], [5.267, 6.242, 20.909], [8.618, 7.453, 19.374], [10.499, 6.533, 19.193], [1.76, 6.295, 21.061], [8.773, 7.983, 24.668], [0.768, 6.162, 13.227], [5.271, 10.424, 24.612], [7.117, 10.27, 20.466], [0.023, 7.664, 22.851], [1.227, 2.139, 16.962], [2.95, 7.084, 12.723], [8.77, 10.425, 24.616], [1.633, 2.455, 19.156], [8.773, 1.296, 23.141], [3.522, 9.132, 24.24], [0.054, 10.37, 20.607], [1.772, 7.986, 24.67], [3.822, 8.639, 19.416], [3.107, 9.568, 16.381], [7.024, 10.382, 22.656], [3.521, 7.658, 22.854], [2.902, 0.789, 18.662], [6.704, 8.414, 19.887], [3.209, 3.598, 18.485], [6.935, 4.737, 20.608], [0.022, 2.416, 22.848], [10.466, 4.928, 20.545], [10.371, 7.976, 15.072], [7.023, 7.658, 22.852], [8.769, 5.174, 24.613], [4.052, 3.77, 16.592], [8.794, 1.072, 21.045], [10.479, 1.015, 18.992], [5.272, 2.732, 24.666], [3.518, 5.131, 22.66], [1.913, 7.451, 19.468], [5.26, 5.537, 17.438], [7.02, 5.132, 22.658], [3.521, 2.409, 22.852], [5.27, 5.173, 24.615], [3.521, 3.88, 24.243], [8.774, 2.733, 24.669], [1.769, 1.298, 23.138], [5.255, 0.55, 20.867], [5.272, 7.983, 24.666], [7.022, 3.88, 24.241], [1.772, 5.175, 24.622], [8.981, 2.404, 17.066], [6.134, 10.23, 15.857], [10.453, 3.612, 18.982], [7.622, 9.249, 16.218], [3.805, 1.965, 15.966], [7.555, 8.049, 14.925], [8.515, 8.45, 17.58], [3.586, 6.434, 14.369], [6.228, 7.674, 13.581], [1.289, 8.645, 16.068], [1.621, 9.105, 20.553], [6.086, 3.518, 16.17], [10.151, 1.541, 16.094], [4.842, 7.686, 14.812], [7.138, 6.053, 18.96], [7.484, 0.763, 18.853], [2.337, 7.331, 15.56], [8.709, 3.714, 20.783], [3.395, 4.877, 15.177], [8.136, 5.465, 16.413], [5.254, 3.683, 20.62], [10.133, 2.32, 14.627], [2.708, 0.851, 16.779], [6.896, 4.678, 17.253], [0.994, 8.41, 17.763], [4.772, 8.959, 16.109]]}, "structure_after_r2SCAN": {"cell_angstrom": [10.5, 10.5, 30.0], "elements": "Si O Si Si Si O O O O Si O O Si O O O O O Si O O Si O O Si Si O Si O Si O O O O Si O O Si O Si O O O Si Si O Si Si Si O Si O O O Si O O O O O O O O Si O O O O O Si O O O Hf Hf Hf Hf Hf Hf O Hf O Hf O O O O O Hf Hf O O O O Hf O O O Hf O O O O O Hf O O O O Hf Hf Hf Hf O O O O O O O O Hf O Hf O O O Hf O O O O Hf O O O O Hf O Hf O O Hf O O O O Mo O O O Ga Ga Mo O O Mo O O O O O O O O O Ga Mo O Ga", "tags": "11110110001110111110001100100110001001000111100100111100011001000011011112122121111121212221122221111212121121221211221111211221112211222222122211111111111111111111111111", "positions_angstrom": [[-0.054, 7.634, 13.469], [8.953, 10.118, 11.912], [8.707, 8.612, 11.47], [2.314, 7.332, 9.635], [8.864, 7.868, 6.489], [10.22, 1.916, 11.851], [1.648, 6.181, 10.585], [5.533, 2.681, 6.826], [7.373, 4.471, 6.186], [2.384, 2.802, 9.042], [3.43, 9.69, 12.874], [9.271, 3.925, 10.464], [4.893, 4.981, 11.986], [10.433, 10.126, 8.717], [4.78, 10.132, 10.648], [8.668, 1.214, 9.877], [9.633, 7.901, 10.289], [3.258, 1.695, 9.841], [8.237, 7.418, 9.524], [9.747, 3.645, 5.538], [7.304, 3.575, 8.631], [9.928, 2.061, 5.918], [5.493, 6.149, 12.939], [0.909, 8.82, 12.86], [4.35, 5.27, 8.946], [6.373, 3.944, 7.337], [2.482, 8.598, 10.654], [0.784, 9.171, 7.705], [3.167, 4.187, 8.827], [1.798, 5.572, 12.11], [0.942, 4.179, 12.071], [6.188, 0.344, 5.808], [8.029, 0.079, 7.653], [1.421, 7.861, 8.391], [0.13, 3.276, 11.075], [2.064, 2.247, 7.579], [4.922, 0.519, 8.16], [6.062, 2.199, 11.92], [10.311, 8.581, 6.568], [8.949, 4.845, 6.319], [3.718, 6.763, 9.026], [6.906, 3.536, 18.932], [8.957, 7.727, 12.822], [8.517, 4.502, 9.181], [4.689, 0.944, 9.705], [1.906, 10.106, 7.022], [2.13, 1.106, 6.445], [8.853, 1.163, 11.48], [5.07, 1.144, 6.66], [5.334, 5.141, 7.678], [4.891, 10.129, 12.275], [6.076, 9.19, 12.8], [5.769, 1.992, 10.327], [7.862, 5.881, 9.704], [7.746, 10.481, 6.047], [3.649, 1.097, 5.862], [9.071, 6.394, 5.814], [5.102, 5.113, 10.383], [5.699, 3.662, 12.434], [9.815, 1.931, 7.547], [0.899, 1.515, 5.447], [5.154, 1.147, 12.751], [9.45, 4.824, 7.876], [9.256, 0.728, 8.486], [8.181, 7.773, 7.974], [7.981, 8.925, 5.608], [3.296, 4.834, 12.329], [7.617, 1.881, 12.201], [8.751, 1.072, 5.33], [2.412, 8.611, 12.264], [7.339, 8.296, 10.601], [0.991, 2.952, 9.77], [8.742, 9.034, 20.618], [6.671, 9.046, 24.474], [3.073, 10.313, 20.604], [8.421, 6.462, 23.375], [4.919, 1.21, 23.372], [3.242, 4.72, 20.692], [4.919, 6.46, 23.376], [8.657, 10.406, 16.093], [4.939, 7.194, 19.173], [0.759, 10.438, 16.032], [8.445, 2.214, 19.455], [5.651, 8.208, 17.522], [1.418, 10.341, 24.843], [8.366, 6.191, 21.282], [-0.326, 5.053, 22.896], [3.056, 6.169, 19.22], [-0.33, 9.049, 24.475], [1.419, 6.46, 23.379], [-0.334, 10.303, 22.89], [1.452, 1.106, 21.191], [1.444, 3.749, 20.934], [3.168, 10.298, 22.888], [-0.33, 3.797, 24.476], [6.671, 2.323, 23.084], [1.417, 2.647, 24.9], [4.917, 6.196, 21.118], [8.276, 7.405, 19.618], [10.154, 6.496, 19.449], [1.436, 6.238, 21.28], [8.421, 7.898, 24.902], [0.671, 6.229, 13.232], [4.919, 10.339, 24.845], [6.772, 10.22, 20.694], [-0.329, 7.579, 23.084], [0.916, 2.119, 17.189], [2.863, 7.116, 12.774], [8.418, 10.339, 24.849], [1.299, 2.428, 19.365], [8.421, 1.211, 23.374], [3.17, 9.046, 24.473], [-0.293, 10.339, 20.837], [1.42, 7.9, 24.903], [3.491, 8.608, 19.636], [2.914, 9.572, 16.555], [6.672, 10.296, 22.889], [3.169, 7.573, 23.087], [2.572, 0.757, 18.881], [6.368, 8.365, 20.106], [2.855, 3.596, 18.702], [6.578, 4.686, 20.837], [-0.331, 2.331, 23.082], [10.118, 4.876, 20.772], [10.274, 8.04, 15.07], [6.671, 7.573, 23.085], [8.417, 5.089, 24.846], [3.737, 3.828, 16.794], [8.444, 1.025, 21.27], [10.138, 0.971, 19.21], [4.92, 2.647, 24.899], [3.166, 5.046, 22.893], [1.565, 7.41, 19.675], [4.93, 5.515, 17.69], [6.667, 5.047, 22.891], [3.169, 2.324, 23.085], [4.918, 5.088, 24.849], [3.168, 3.795, 24.476], [8.421, 2.648, 24.902], [1.417, 1.212, 23.371], [4.906, 0.482, 21.107], [4.92, 7.898, 24.899], [6.67, 3.795, 24.474], [1.42, 5.09, 24.855], [8.673, 2.354, 17.281], [5.948, 10.158, 16.01], [10.106, 3.574, 19.207], [7.4, 9.153, 16.418], [3.506, 2.012, 16.218], [7.401, 7.99, 15.089], [8.244, 8.323, 17.784], [3.452, 6.434, 14.428], [6.107, 7.662, 13.702], [1.134, 8.62, 16.197], [1.261, 9.066, 20.736], [5.768, 3.568, 16.362], [9.861, 1.489, 16.321], [4.695, 7.696, 14.905], [6.803, 5.999, 19.19], [7.138, 0.706, 19.076], [2.214, 7.374, 15.614], [8.359, 3.661, 21.003], [3.2, 4.911, 15.299], [7.897, 5.402, 16.719], [4.893, 3.648, 20.852], [9.827, 2.218, 14.827], [2.436, 0.846, 16.994], [6.596, 4.658, 17.499], [0.776, 8.228, 17.857], [4.561, 8.928, 16.241]]}, "run_times": ["melt and quench of 2 cells with the learned potential PET-MAD, 64 runs (170 atoms): 2,516 to 6,238 s each on 4 vCPUs (AMD EPYC, Intel Xeon).", "r²SCAN relaxation, 128 runs (170 atoms): 104 to 777 s each on 16 vCPUs (AMD EPYC, Intel Xeon).", "HSE06 single point, 4 runs (170 atoms): 717 to 987 s each on 16 vCPUs (AMD EPYC, Intel Xeon)."]}